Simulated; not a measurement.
{"series": "Ions by the loss of Et from GaEt2X, in the gas", "what_changes": "the ligand X", "about": "These values are gathered from the members' own records, and the series may have further members that aren't given here. A pair of members is compared in the methods that have both. The methods disagree on it if two put it in opposite orders, each by more than any stated margin, and it's otherwise too close to tell if one is within that margin. Signs are counted likewise. A percentage is null where the mean size is within the margin. Agreement between methods doesn't show that they're right.", "quantities": [{"quantity": "the threshold at 0 K of dissociative attachment, with the electron on what is lost, in eV", "methods_and_checks": ["A threshold is the least energy that an electron has to bring for the parts at rest, with no barrier or resonance calculated, and a negative one means that the step gives out energy. Single points in PySCF, in a triple-zeta basis with diffuse functions (quadruple zeta for CCSD(T)), on ωB97X-D3(BJ) structures, with a shared spin–orbit shift and, unless the value is vertical, zero-point energy. A member may never have been made. Each ion has the lowest form that any start reached. Other isomers weren't searched for, and may lie lower. Thresholds of attachment aren't checked against measurements."], "members": [{"member": "e⁻ + GaHEt2 → GaHEt + C2H5⁻ (X = H)", "ωB97M-V": 3.22, "PBE0-D3(BJ)": 3.25, "r²SCAN-D4": 3.16, "B2GP-PLYP-D3(BJ)": 3.29, "CCSD(T)": 3.27}, {"member": "e⁻ + GaEt3 → GaEt2 + C2H5⁻ (X = Et)", "ωB97M-V": 3.24, "PBE0-D3(BJ)": 3.24, "r²SCAN-D4": 3.15, "B2GP-PLYP-D3(BJ)": 3.3, "CCSD(T)": 3.28}, {"member": "e⁻ + GaEt2Cl → GaEtCl + C2H5⁻ (X = Cl)", "ωB97M-V": 3.18, "PBE0-D3(BJ)": 3.2, "r²SCAN-D4": 3.1, "B2GP-PLYP-D3(BJ)": 3.25, "CCSD(T)": 3.24}], "agreement": {"margin": 0.05, "all methods": {"on_each_member's_sign": {"agree": 3, "disagree": 0}, "on_each_pair's_order": {"agree": 0, "disagree": 0, "too_close_to_tell": 3}}, "PBE0-D3(BJ) against ωB97M-V": {"on_each_member's_sign": {"agree": 3, "disagree": 0}, "on_each_pair's_order": {"agree": 0, "disagree": 0, "too_close_to_tell": 3}, "mean_difference": 0.0167, "mean_absolute_difference_as_percent_of_the_mean_size": 0.5, "mean_absolute_difference_in_changes_between_members_as_percent_of_their_mean_size": null}, "r²SCAN-D4 against ωB97M-V": {"on_each_member's_sign": {"agree": 3, "disagree": 0}, "on_each_pair's_order": {"agree": 0, "disagree": 0, "too_close_to_tell": 3}, "mean_difference": -0.0767, "mean_absolute_difference_as_percent_of_the_mean_size": 2.4, "mean_absolute_difference_in_changes_between_members_as_percent_of_their_mean_size": null}, "B2GP-PLYP-D3(BJ) against ωB97M-V": {"on_each_member's_sign": {"agree": 3, "disagree": 0}, "on_each_pair's_order": {"agree": 0, "disagree": 0, "too_close_to_tell": 3}, "mean_difference": 0.0667, "mean_absolute_difference_as_percent_of_the_mean_size": 2.1, "mean_absolute_difference_in_changes_between_members_as_percent_of_their_mean_size": null}, "CCSD(T) against ωB97M-V": {"on_each_member's_sign": {"agree": 3, "disagree": 0}, "on_each_pair's_order": {"agree": 0, "disagree": 0, "too_close_to_tell": 3}, "mean_difference": 0.05, "mean_absolute_difference_as_percent_of_the_mean_size": 1.6, "mean_absolute_difference_in_changes_between_members_as_percent_of_their_mean_size": null}}}, {"quantity": "the threshold at 0 K of dissociative ionisation, in eV", "methods_and_checks": ["A threshold is the least energy that an electron has to bring for the parts at rest, with no barrier or resonance calculated, and a negative one means that the step gives out energy. Single points in PySCF, in a triple-zeta basis with diffuse functions (quadruple zeta for CCSD(T)), on ωB97X-D3(BJ) structures, with a shared spin–orbit shift and, unless the value is vertical, zero-point energy. A member may never have been made. Each ion has the lowest form that any start reached. Other isomers weren't searched for, and may lie lower. The check that follows covers only the members that are marked as within it. On 16 measured thresholds of dissociative ionisation (of halomethanes, three hydrides and three carbonyls), ωB97M-V is off by a mean of 0.25 eV (2.1%), which passes the limit of 3% that was set beforehand, as do its trends."], "members": [{"member": "e⁻ + GaHEt2 → GaHEt⁺ + C2H5 + 2 e⁻ (X = H)", "ωB97M-V": 9.27, "PBE0-D3(BJ)": 9.19, "r²SCAN-D4": 9.15, "B2GP-PLYP-D3(BJ)": 9.23, "CCSD(T)": 9.39}, {"member": "e⁻ + GaEt3 → GaEt2⁺ + C2H5 + 2 e⁻ (X = Et)", "ωB97M-V": 8.75, "PBE0-D3(BJ)": 8.61, "r²SCAN-D4": 8.56, "B2GP-PLYP-D3(BJ)": 8.68, "CCSD(T)": 8.88}, {"member": "e⁻ + GaEt2Cl → GaEtCl⁺ + C2H5 + 2 e⁻ (X = Cl)", "ωB97M-V": 9.79, "PBE0-D3(BJ)": 9.68, "r²SCAN-D4": 9.62, "B2GP-PLYP-D3(BJ)": 9.73, "CCSD(T)": 9.9}], "agreement": {"margin": 0.05, "all methods": {"on_each_member's_sign": {"agree": 3, "disagree": 0}, "on_each_pair's_order": {"agree": 3, "disagree": 0}}, "PBE0-D3(BJ) against ωB97M-V": {"on_each_member's_sign": {"agree": 3, "disagree": 0}, "on_each_pair's_order": {"agree": 3, "disagree": 0}, "mean_difference": -0.11, "mean_absolute_difference_as_percent_of_the_mean_size": 1.2, "mean_absolute_difference_in_changes_between_members_as_percent_of_their_mean_size": 5.8}, "r²SCAN-D4 against ωB97M-V": {"on_each_member's_sign": {"agree": 3, "disagree": 0}, "on_each_pair's_order": {"agree": 3, "disagree": 0}, "mean_difference": -0.16, "mean_absolute_difference_as_percent_of_the_mean_size": 1.7, "mean_absolute_difference_in_changes_between_members_as_percent_of_their_mean_size": 6.7}, "B2GP-PLYP-D3(BJ) against ωB97M-V": {"on_each_member's_sign": {"agree": 3, "disagree": 0}, "on_each_pair's_order": {"agree": 3, "disagree": 0}, "mean_difference": -0.0567, "mean_absolute_difference_as_percent_of_the_mean_size": 0.6, "mean_absolute_difference_in_changes_between_members_as_percent_of_their_mean_size": 2.9}, "CCSD(T) against ωB97M-V": {"on_each_member's_sign": {"agree": 3, "disagree": 0}, "on_each_pair's_order": {"agree": 3, "disagree": 0}, "mean_difference": 0.12, "mean_absolute_difference_as_percent_of_the_mean_size": 1.3, "mean_absolute_difference_in_changes_between_members_as_percent_of_their_mean_size": 1.9}}}, {"quantity": "the threshold at 0 K of dissociative attachment, with the electron on what remains, in eV", "methods_and_checks": ["A threshold is the least energy that an electron has to bring for the parts at rest, with no barrier or resonance calculated, and a negative one means that the step gives out energy. Single points in PySCF, in a triple-zeta basis with diffuse functions (quadruple zeta for CCSD(T)), on ωB97X-D3(BJ) structures, with a shared spin–orbit shift and, unless the value is vertical, zero-point energy. A member may never have been made. Each ion has the lowest form that any start reached. Other isomers weren't searched for, and may lie lower. Thresholds of attachment aren't checked against measurements."], "members": [{"member": "e⁻ + GaHEt2 → GaHEt⁻ + C2H5 (X = H)", "ωB97M-V": 1.9, "PBE0-D3(BJ)": 1.87, "r²SCAN-D4": 1.73, "B2GP-PLYP-D3(BJ)": 1.95, "CCSD(T)": 1.93}, {"member": "e⁻ + GaEt3 → GaEt2⁻ + C2H5 (X = Et)", "ωB97M-V": 1.94, "PBE0-D3(BJ)": 1.91, "r²SCAN-D4": 1.75, "B2GP-PLYP-D3(BJ)": 1.96, "CCSD(T)": 1.94}, {"member": "e⁻ + GaEt2Cl → GaEtCl⁻ + C2H5 (X = Cl)", "ωB97M-V": 1.05, "PBE0-D3(BJ)": 1.06, "r²SCAN-D4": 0.94, "B2GP-PLYP-D3(BJ)": 1.1, "CCSD(T)": 1.11}], "agreement": {"margin": 0.05, "all methods": {"on_each_member's_sign": {"agree": 3, "disagree": 0}, "on_each_pair's_order": {"agree": 2, "disagree": 0, "too_close_to_tell": 1}}, "PBE0-D3(BJ) against ωB97M-V": {"on_each_member's_sign": {"agree": 3, "disagree": 0}, "on_each_pair's_order": {"agree": 2, "disagree": 0, "too_close_to_tell": 1}, "mean_difference": -0.0167, "mean_absolute_difference_as_percent_of_the_mean_size": 1.4, "mean_absolute_difference_in_changes_between_members_as_percent_of_their_mean_size": 4.5}, "r²SCAN-D4 against ωB97M-V": {"on_each_member's_sign": {"agree": 3, "disagree": 0}, "on_each_pair's_order": {"agree": 2, "disagree": 0, "too_close_to_tell": 1}, "mean_difference": -0.157, "mean_absolute_difference_as_percent_of_the_mean_size": 9.6, "mean_absolute_difference_in_changes_between_members_as_percent_of_their_mean_size": 9.0}, "B2GP-PLYP-D3(BJ) against ωB97M-V": {"on_each_member's_sign": {"agree": 3, "disagree": 0}, "on_each_pair's_order": {"agree": 2, "disagree": 0, "too_close_to_tell": 1}, "mean_difference": 0.04, "mean_absolute_difference_as_percent_of_the_mean_size": 2.5, "mean_absolute_difference_in_changes_between_members_as_percent_of_their_mean_size": 3.4}, "CCSD(T) against ωB97M-V": {"on_each_member's_sign": {"agree": 3, "disagree": 0}, "on_each_pair's_order": {"agree": 2, "disagree": 0, "too_close_to_tell": 1}, "mean_difference": 0.03, "mean_absolute_difference_as_percent_of_the_mean_size": 1.8, "mean_absolute_difference_in_changes_between_members_as_percent_of_their_mean_size": 6.7}}}]}